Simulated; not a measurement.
{"formula": "MgPuF6", "space_group": "Fm-3m", "property": "relaxed structure and formation energy", "method": {"name": "r²SCAN", "program": "dft", "known_error": "On compounds of Pa to Cm in our tests, with or without rVV10, it missed over 50 measured formation enthalpies by 0.07 to 0.08 eV per atom and 147 volumes by 2.2% on average."}, "notes": ["A learned potential took the relaxation's first steps, and DFT finished it. No distortion of lower symmetry was looked for, except any that an order of spins or orbitals brings, so the crystal may be unstable against one.", "The values with spin–orbit coupling rest on a further run, with no atom moved and the spins started along c. All the others leave it out. With Pa to Cm we haven't tested the coupling's effect on the formation energy against measurement, and it can differ much between functionals and between programs.", "The hull is built from a list of measured and predicted phases of these elements, in the same method. Most of those were relaxed by a learned potential and then loosely by DFT, which in a few left the potential's cell as it was.", "In our tests the cohesive energies of Th to Cm missed by up to 1 eV per atom.", "The density takes Pu's mass number as 244.", "The formation energy is relative to hcp Mg, distorted δ-Pu (not its usual form, antiferromagnetic in r²SCAN, unlike the real metal) and F₂ molecules.", "Our list of phases has no other structure of this formula, so none was compared.", "A partly filled 5f shell has several states in r²SCAN, and a calculation can end in one that is up to 0.1 eV per atom above the lowest, with another gap and another ranking of the magnetic orders.", "The moments on plutonium are the spins alone, without the orbital moment, which opposes the spin and is usually as large or larger. The real moments on plutonium, and their order, may be quite different, or they may vanish.", "Plutonium has no stable isotope, so this crystal is radioactive.", "With spin–orbit coupling a gap in r²SCAN is usually too narrow, so it needn't be nearer the real one than the gap without.", "r²SCAN can choose the wrong magnetic order, or give one to a crystal that really has none."], "caution": "Some of these results are doubtful; see the notes after them.", "structure": {"cell": {"a": 8.281}, "sites": [["Mg", "4a", 0, 0, 0], ["Pu", "4b", 0.5, 0.5, 0.5], ["F", "24e", 0.2393, 0, 0]], "relaxed_in": "r²SCAN", "before_relaxation": {"source": "a calculated one from the Open Quantum Materials Database", "left_out_as_compressed": true, "compared_with": "the relaxed cell, which is over 3% larger"}}, "values": {"formation_energy_eV_per_atom": -3.816, "energy_above_hull_meV_per_atom": 58, "cohesive_energy_eV_per_atom": 5.09, "band_gap_eV": 1.44, "gap_is_direct": false, "least_direct_gap_eV": 1.53, "density_g_per_cm3": 4.47, "volume_Å3_per_atom": 17.75, "magnetic_order": "ferromagnetic", "kind_of_order_is_decided_in_this_method": false, "net_moment_μB_per_formula_unit": 4.0, "formation_energy_with_spin_orbit_eV_per_atom": -3.835, "band_gap_with_spin_orbit_eV": 1.3, "dimensions_of_bonding": 3, "is_polar": false, "nearest_neighbours_Å": {"Mg–F": 1.98, "Pu–F": 2.16}, "neighbours": {"Mg": "6 F at 1.98 Å [MgF₆ octahedron]", "Pu": "6 F at 2.16 Å [PuF₆ octahedron]", "F": "1 Mg at 1.98 Å and 1 Pu at 2.16 Å"}, "lowest_mixture_of_other_formulas": [{"formula": "PuF4", "space_group": "C2/c", "share_of_atoms": 0.625, "formation_energy_eV_per_atom": -3.897, "structure_is_from": "the Materials Project"}, {"formula": "MgF2", "space_group": "P4_2/mnm", "share_of_atoms": 0.375, "formation_energy_eV_per_atom": -3.835, "structure_is_from": "the Materials Project"}], "energy_above_that_mixture_meV_per_atom": 58}, "notes_on_the_results": {"notes": ["The lowest orders that were compared lie within 1 meV per magnetic atom of each other, so in this method the crystal would order only below about 10 K, if at all, unless other pairs of spins couple more strongly.", "Through its 6 F, Mg shares corners with 6 Pu. Through its 6 F, Pu shares corners with 6 Mg.", "The relaxed crystal is itself among the listed phases, one from OQMD.", "The magnetic order is undecided, since the lowest states are too close to rank with confidence.", "The gap depends on the order: in r²SCAN and on the same k-points, another state, with opposed spins and no net moment, has a gap that is 0.09 eV wider.", "A distortion to a lower symmetry strains the crystal by up to 2.5% and shifts atoms by up to 0.03 Å, which is averaged out in the structure that is given.", "The band gap is indirect, from Γ to L. Both edges of the gap belong to the majority spin. The least direct gap within one spin lies at Γ. r²SCAN puts the filled 5f levels of plutonium too high and the empty ones too low, so the real gap may be much wider than r²SCAN's, as it was by 1.5 to 2 eV in our tests of three dioxides."]}, "run_times": {"relaxation_and_ground_state": ["The learned potential PET-OMat, first guess at the structure, which DFT may not use (8 atoms): 11 s on 4 vCPUs (AMD EPYC).", "r²SCAN single point, 8 runs (spin-polarised): from 6 s (16 atoms, 32 k-points, light settings) to 41 s (8 atoms, 320 k-points) on 4 vCPUs, summing to 2.5 min.", "r²SCAN single point, 2 runs (16 atoms, 256 k-points, spin-polarised): 27 to 65 s each on 16 vCPUs (Intel Xeon).", "r²SCAN relaxation (8 atoms, 4×4×4 k-mesh, spin-polarised, 5 steps): 16 s on 4 vCPUs (AMD EPYC).", "r²SCAN relaxation (16 atoms, 256 k-points, spin-polarised, 6 steps): 3.0 min on 16 vCPUs (Intel Xeon).", "r²SCAN single point with band energies (8 atoms, 320 k-points, bands at 62 k-points, spin-polarised): 15 s on 16 vCPUs (Intel Xeon).", "r²SCAN single point with band energies, 2 runs (8 atoms, spin-polarised): 16 s (50 k-points, bands at 12 k-points) and 46 s (320 k-points, bands at 29 k-points) on 4 vCPUs (Intel Xeon).", "r²SCAN+SOC single point with band energies (8 atoms, 50 k-points, bands at 12 k-points): 67 s on 4 vCPUs (AMD EPYC).", "r²SCAN+SOC single point with band energies (8 atoms, 50 k-points, with a search for the band edges over many further k-points): 72 s on 16 vCPUs (Intel Xeon).", "Together these used 1.9 vCPU-hours."]}}